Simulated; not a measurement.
{"formula": "Sc2Pt2Sn", "space_group": "C2/c", "property": "relaxed structure and formation energy", "method": {"name": "r²SCAN", "program": "our DFT code", "known_error": "On alloys and other crystals with few anions or none in our tests, it missed measured formation enthalpies by 0.05 eV per atom and volumes by 1.5% on average. Its competing phases and elements may have used any of our builds. Put on one zero, their energies agreed within 0.13 meV per atom in nine of ten, but about one magnetic run in fifty ended in another state."}, "notes": ["A learned potential took the relaxation's first steps, and DFT finished it. No distortion of lower symmetry was looked for, except any that an order of spins or orbitals brings, so the crystal may be unstable against one.", "The values with spin–orbit coupling rest on a further run, with no atom moved. All the others leave it out. In our tests on six compounds, our DFT code and VASP differed by 0.01 eV per atom on average in the coupling's effect on the formation energy.", "The hull is built from a list of measured and predicted phases of these elements, in the same method. Most of those were relaxed by a learned potential and then loosely by DFT, which in a few left the potential's cell as it was.", "In our tests the cohesive energies of 22 transition metals missed by 0.4 eV per atom on average, and a compound carries its elements' errors in proportion.", "The states at the Fermi level are averaged over about 0.1 eV.", "The formation energy is relative to hcp Sc (ferromagnetic in r²SCAN, unlike the real metal; the moments lower that metal by about 40 meV per Sc atom), fcc Pt and grey Sn.", "r²SCAN puts grey tin, the reference for Sn, about 0.1 eV per atom too far below white tin, the metal (against the real difference in Mehl et al., arXiv:2010.07168). So a metal's formation energy can be about 0.1 eV too high for each Sn atom, as our fit to measured intermetallics also finds, with a wide scatter. That changes its energy above the hull only where elemental Sn is a competing phase."], "caution": "Some of these results are doubtful; see the notes after them.", "structure": {"cell": {"a": 9.777, "b": 5.254, "c": 7.858, "beta": 107.64}, "sites": [["Sc", "8f", 0.1584, 0.1632, 0.1526], ["Pt", "8f", 0.1316, 0.3663, 0.4957], ["Sn", "4e", 0, 0.7237, 0.25]], "relaxed_in": "r²SCAN", "before_relaxation": {"source": "a calculated one from the Alexandria database", "space_group": "C2/c", "cell": {"a": 9.841, "b": 5.29, "c": 7.864, "beta": 108.01}, "sites": [["Sc", "8f", 0.1602, 0.1631, 0.1526], ["Pt", "8f", 0.1308, 0.366, 0.494], ["Sn", "4e", 0, 0.7312, 0.25]]}}, "values": {"formation_energy_eV_per_atom": -1.079, "energy_above_hull_meV_per_atom": 113, "cohesive_energy_eV_per_atom": 5.61, "band_gap_eV": 0.0, "states_at_fermi_level_per_eV_per_atom": 0.49, "unenhanced_sommerfeld_coefficient_mJ_per_K2_per_mol_of_atoms": 1.14, "density_g_per_cm3": 10.34, "volume_Å3_per_atom": 19.23, "magnetic_order": "none", "formation_energy_with_spin_orbit_eV_per_atom": -1.061, "band_gap_with_spin_orbit_eV": 0.0, "states_at_fermi_level_with_spin_orbit_per_eV_per_atom": 0.48, "dimensions_of_bonding": 3, "is_polar": false, "nearest_neighbours_Å": {"Pt–Pt": 2.6, "Pt–Sn": 2.72, "Sc–Pt": 2.74}, "neighbours": {"Sc": "6 Pt at 2.74 to 3.08 Å, 4 Sn at 3.01 to 3.52 Å and 3 Sc (2 at 3.28 and 1 at 3.52 Å)", "Pt": "2 Pt at 2.60 and 2.95 Å, 2 Sn at 2.72 and 2.73 Å and 6 Sc at 2.74 to 3.08 Å", "Sn": "4 Pt (2 at 2.72 and 2 at 2.73 Å) and 6 Sc (2 at 3.01, 2 at 3.13 and 2 at 3.21 Å)"}, "lowest_mixture_of_other_formulas": [{"formula": "ScPtSn", "space_group": "F-43m", "share_of_atoms": 0.6, "formation_energy_eV_per_atom": -1.107, "structure_is_from": "OQMD"}, {"formula": "ScPt", "space_group": "Cmcm", "share_of_atoms": 0.4, "formation_energy_eV_per_atom": -1.32, "structure_is_from": "OQMD"}], "energy_above_that_mixture_meV_per_atom": 113}, "notes_on_the_results": {"notes": ["Another structure of this formula, one built by analogy with a form of Sc₂Ni₂Sn, in space group P4/mbm, lies 79 meV per atom below the crystal. That structure has a formation energy of −1.157 eV per atom and 19.0 Å³ per atom, and is listed with 10 atoms in its primitive cell. On its own mesh of k-points, that structure's gap is zero in r²SCAN.", "The ScPtSn in the mixture lies 28 meV per atom below a measured form, which is in space group P-62c (COD 7222598).", "The ScPt in the mixture lies 15 meV per atom below a measured form, which is in space group Pm-3m (COD 1523662).", "No lower state came from starting with parallel or opposed spins."]}, "run_times": {"relaxation_and_ground_state": ["The learned potential PET-MAD, first guess at the structure, which DFT may not use (10 atoms): 13 s on 4 vCPUs (AMD EPYC).", "Our DFT code, r²SCAN single point, 2 runs (10 atoms): 22 s (192 k-points, light settings) and 30 s (64 k-points, spin-polarised) on 4 vCPUs (Intel Xeon).", "Our DFT code, r²SCAN single point, 9 runs: from 7 s (10 atoms, 192 k-points, spin-polarised, light settings) to 45 s (20 atoms, 96 k-points, spin-polarised, light settings) on 16 vCPUs, summing to 2.9 min.", "Our DFT code, r²SCAN relaxation (10 atoms, 200 k-points, 8 steps): 23 s on 16 vCPUs (Intel Xeon).", "Our DFT code, r²SCAN single point with band energies (10 atoms, 240 k-points, bands at 356 k-points): 25 s on 16 vCPUs (Intel Xeon).", "Our DFT code, r²SCAN single point with density of states (10 atoms, 98 k-points, 784-point k-mesh for the density of states): 14 s on 16 vCPUs (Intel Xeon).", "Our DFT code, r²SCAN+SOC single point with density of states (10 atoms, 98 k-points, 784-point k-mesh for the density of states): 95 s on 16 vCPUs (Intel Xeon).", "Together these used 92 vCPU-minutes."]}}